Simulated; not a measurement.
{"formula": "KAlH4P4O14", "space_group": "P-1", "property": "surface energy and band edges", "of": {"face": "(0 1 0)", "termination": "half a plane of KH2, with O at 0.72 Å beneath it as cut"}, "method": {"name": "r²SCAN+rVV10 on a slab, with HSE06 for the band edges that are marked so", "program": "dft", "known_error": "In our tests on ten faces, ionisation energies were on average 0.4 eV off in HSE06 and 0.8 in r²SCAN, and up to 1.1 and 1.7 too low (MgO), and seven faces' affinities 0.3 and 0.4 eV off on average, and up to 0.9 and 1.2; the surface energy is untested."}, "notes": ["The band edges are the crystal's own, and leave out the face's states in the gap.", "Layers, chains or molecules can stay where the learned potential left them, with forces under the limit, so the outer atoms' moves are unsure.", "The cut leaves half of one plane on each side, and a face that ends in a whole plane can have very different values.", "The cut breaks 10.8 K–O (2.69 to 3.14 Å) and 2.7 H–O (1.01 Å) bonds per nm², besides 2.7 H···O (1.56 Å) hydrogen bonds, for the two new faces together.", "The slab is bare and stoichiometric. A learned potential (PET-OMat) chose its cut and starting positions, from which r²SCAN+rVV10 relaxed it, with its middle held. A reconstruction may have been missed.", "The remaining notes are on the crystal's structure and ground state.", "The gap in r²SCAN+rVV10 is typically 20 to 30% too narrow, by our tests."], "caution": "Some of these results are doubtful; see the notes after them.", "values": {"surface_energy_J_per_m2": 0.44, "ionisation_energy_eV": 6.59, "electron_affinity_eV": 0.07, "ionisation_energy_hse06_eV": 7.45, "electron_affinity_hse06_eV": -0.38, "filled_surface_states_above_valence_top_eV": 0.16, "tensile_surface_stress_averaged_over_directions_N_per_m": 0.0, "outer_atoms_move_out_from_slab_middle_A": {"H": {"least": -1.1, "greatest": -0.64}, "K": -0.18}}, "structure": {"cell": {"a": 4.849, "b": 7.377, "c": 7.648, "alpha": 82.54, "beta": 84.25, "gamma": 74.63}, "sites": [["K", "1a", 0, 0, 0], ["Al", "1c", 0, 0.5, 0], ["H", "2i", 0.1224, 0.7878, 0.4156], ["H", "2i", 0.3093, 0.9965, 0.616], ["P", "2i", 0.3156, 0.2368, 0.3175], ["P", "2i", 0.4214, 0.6085, 0.2294], ["O", "2i", 0.1667, 0.2779, 0.1478], ["O", "2i", 0.1638, 0.1614, 0.4794], ["O", "2i", 0.2483, 0.629, 0.0709], ["O", "2i", 0.2644, 0.4111, 0.8129], ["O", "2i", 0.3054, 0.7807, 0.3364], ["O", "2i", 0.3696, 0.4319, 0.3606], ["O", "2i", 0.3817, 0.8982, 0.7174]], "relaxed_in": "r²SCAN+rVV10", "starting_structure": "a calculated one from the Materials Project", "slab": {"atoms": 144, "thickness_A": 21.2, "surface_cell": {"a": 7.65, "b": 9.7, "gamma": 84.3}}}, "ground_state": {"method": "r²SCAN+rVV10", "program": "dft", "energy_above_hull_meV_per_atom": 0, "magnetic_order": "none"}, "notes_on_the_results": {"notes": ["Relaxing forms new H–O bonds of 0.98 Å in place of severed ones.", "It moves H atoms by up to 1.3 Å, so the values are of a face that has rearranged, and may no longer end as it was cut.", "The gap is wider than any in our tests, so the band edges may be off by more than in those.", "Another cut of this face gives 0.36 J/m²."]}, "run_times": {"this_property": ["The learned potential PET-OMat, first guess at the structure, which DFT may not use (24 atoms): 13 s on 4 vCPUs (AMD EPYC).", "The learned potential PET-OMat, screening and relaxations of candidate slabs, 3 runs (at most 128 atoms): from 3.5 min (1 face) to 12 min (16 faces) on 16 vCPUs (Intel Xeon), summing to 20 min.", "r²SCAN+rVV10 relaxation in a fixed cell, 7 runs (cell with vacuum): from 38 s (96 atoms, 6 k-points, 9 steps) to 2.9 min (192 atoms, 4 k-points, 10 steps) on 16 vCPUs (AMD EPYC), summing to 10 min.", "r²SCAN+rVV10 single point, 13 runs: from 7 s (24 atoms, 72 k-points) to 1.7 min (192 atoms, 6 k-points, cell with vacuum) on 16 vCPUs (AMD EPYC), summing to 7.7 min.", "r²SCAN+rVV10 single point with band energies, 4 runs: from 7 s (24 atoms, 40 k-points, bands at 1 k-point) to 3.1 min (192 atoms, 6 k-points, bands at 14 k-points, cell with vacuum) on 16 vCPUs (AMD EPYC), summing to 6.6 min.", "r²SCAN+rVV10 single point with band energies (24 atoms, 24 k-points, bands at 1 k-point): 10 s on 4 vCPUs (AMD EPYC).", "HSE06 single point with band energies (24 atoms, 24 k-points, bands at 2 k-points): 25 s on 16 vCPUs (AMD EPYC).", "HSE06 single point, 3 runs (cell with vacuum): from 90 s (96 atoms, 4 k-points) to 1.8 min (120 atoms, 2 k-points) on 16 vCPUs (AMD EPYC), summing to 4.8 min.", "Together these used 13 vCPU-hours.", "These runs were for 4 cuts of its faces together."]}}